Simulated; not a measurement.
{"formula": "Au2HfBr6", "space_group": "C2/c", "property": "electric field gradients and quadrupole couplings", "method": {"name": "r²SCAN+rVV10", "program": "dft", "known_error": "These runs use's own PAW data, which differ from the ground state's."}, "notes": ["The gradients are for atoms at rest. Vzz is the tensor's principal value of largest size. A coupling is the size of eQVzz/h, for the isotope's tabulated quadrupole moment Q (Stone, IAEA, INDC(NDS)-0833, 2021). A site's number counts its element's sites in the structure's order.", "Spin–orbit coupling is left out, which can move the gradients at and beside Au and Hf. In our tests it moved some heavy elements' by next to nothing, and Bi's in Bi₂Se₃ by over half.", "The remaining notes are on the crystal's structure and ground state.", "In our tests on compounds of Rh, Ir, Pd, Pt or Au with oxygen or a halogen, the gap in r²SCAN+rVV10 was typically 30 to 50% narrower than HSE06's, which may itself be too wide.", "With spin–orbit coupling a gap in r²SCAN+rVV10 is usually too narrow, so it needn't be nearer the real one than the gap without."], "caution": "The crystal's structure or ground state is in some doubt; see the notes after the results.", "values": {"sites": {"Au": {"Vzz_1e21_V_per_m2": -30.4, "asymmetry": 0.26, "Vzz_axis": "towards a neighbouring Br", "isotope": "197Au", "quadrupole_coupling_size_MHz": 402, "highest_NQR_line_MHz": 203}, "Hf": {"Vzz_1e21_V_per_m2": -7.35, "asymmetry": 0.13, "isotope": "177Hf", "quadrupole_coupling_size_MHz": 599, "highest_NQR_line_MHz": 128}, "Br1": {"Vzz_1e21_V_per_m2": -17.3, "asymmetry": 0.32, "isotope": "79Br", "quadrupole_coupling_size_MHz": 129, "highest_NQR_line_MHz": 65.8}, "Br2": {"Vzz_1e21_V_per_m2": 11.5, "asymmetry": 0.37, "isotope": "79Br", "quadrupole_coupling_size_MHz": 85.6, "highest_NQR_line_MHz": 43.8}, "Br3": {"Vzz_1e21_V_per_m2": -40.7, "asymmetry": 0.28, "isotope": "79Br", "quadrupole_coupling_size_MHz": 304, "highest_NQR_line_MHz": 154}}}, "structure": {"cell": {"a": 13.046, "b": 13.26, "c": 6.392, "beta": 94.43}, "sites": [["Au", "8f", 0.1127, 0.0018, 0.3315], ["Hf", "4e", 0, 0.4056, 0.25], ["Br", "8f", 0.1143, 0.4353, 0.6006], ["Br", "8f", 0.1217, 0.2862, 0.1074], ["Br", "8f", 0.1234, 0.1384, 0.5874]], "relaxed_in": "r²SCAN+rVV10", "starting_structure": "a calculated one from the Alexandria database"}, "ground_state": {"method": "r²SCAN+rVV10", "program": "dft", "energy_above_hull_meV_per_atom": 44, "magnetic_order": "none"}, "notes_on_the_results": {"notes": ["By Löwdin's projections in the DFT code, Au's d orbitals hold 9.76 electrons, and dxy + dx²−y² − (dxz + dyz)/2 − dz² is +0.20, with z along the axis of Vzz. These counts move charge from anions to cations, so they compare only between sites with like neighbours, and to about 0.03 electron. A positive imbalance makes Vzz more positive, but uneven p orbitals, which aren't counted, often outweigh it.", "The gradient at Au is less sure than the known error says. Those of linear gold(I) were 11 to 38% too small, and those of square-planar gold(III) up to 1.9 mm/s off, most of all where the measured one is near zero.", "The remaining notes are on the crystal's structure and ground state.", "The crystal's relaxation moved far from the starting structure."]}, "run_times": {"this_property": ["r²SCAN+rVV10 single point with electric field gradients (18 atoms, 72 k-points): 63 s on 4 vCPUs (Intel Xeon).", "r²SCAN+rVV10 single point (18 atoms, 72 k-points): 11 s on 16 vCPUs (AMD EPYC).", "Together these used 7.1 vCPU-minutes."]}}